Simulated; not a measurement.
{"material": "Ni₂Si on AlSb(001)", "family": "semiconductors under one contact", "design": {"semiconductor": "AlSb", "face": "(001)", "contact": "Ni2Si"}, "name": "Ni₂Si on AlSb(001)", "semiconductor": "AlSb", "semiconductor_face": "(001)", "contact": "Ni2Si", "contact_structure": "Co₂Si type", "contact_space_group": "Pnma", "spin": "none, so any magnetic order is left out", "terminating_element": null, "segregated_element": null, "method": "Periodic cells of alternating semiconductor and contact, each with two interfaces and its own orientation of the contact, which takes the strain. The learned potential PET-MAD chose each cell's endings and arrangement. Our DFT code then relaxed all but the semiconductor's middle in r²SCAN (PAW, 480 eV). A barrier joins r²SCAN's Fermi level to the bulk's HSE06 band edges through the electrostatic potential in that middle, with spin–orbit coupling in the valence edge. It and the interface energy are means of the cell's two interfaces. The interface energy is against the bulk semiconductor and the strained contact, whose strain energy is the learned potential's, at the chemical potentials given, which are in the middle of any range that is left free, and against the pure element for any added atoms. That with no reservoir has each cell at the potentials that favour it least, of those that the two crystals allow. A relaxation has settled once its forces are under 0.12 eV/Å and the next step promises under 0.03 eV, or once they are under 0.35 eV/Å and two steps have gained under 0.03 eV.", "check_against_measurements": {"summary": "The calculated electron barriers were compared with 84 published values, for cleanly laid metals and a few silicides on 16 semiconductors, and their difference between two semiconductors under one contact was 0.42 eV off (root mean square), or 0.38 eV without two partly finished cases. Diamond, SiC, GaN and ZnO were then set aside, as their barriers had been 0.6 to 1.2 eV off in separate checks of changing the contact, and on the other eleven it was 0.30 eV off, against 0.58 eV for predicting none, with barriers that were 0.16 eV too low on average, and nearly 0.4 eV on ZnS, ZnTe and CdTe. The difference between two contacts on one III–V crystal was worse than predicting none, and so was that between two nitrides or other such compounds on Si or Ge. On Ge, counting a later comparison, six of the seven contacts that were calculated under 0.35 eV measure 0.49 to 0.60. The ordered alloys, InAs, GaSb, AlSb, AlP, BP, BAs, BeTe, CdSe, the polar faces of CdS, compound contacts on any of these but Si and Ge, hole barriers, interface energies and the effect of changing the face are unchecked.", "properties": {"electron barrier": {"bar": "missed, with an error in a change of 0.42 eV, against a bar of 0.40 and 1.50 for predicting no change, once two partly finished cases are counted", "least_change_taken_as_resolved": "0.45 eV"}}, "failed": {"a barrier's change between two contacts on one III–V crystal": "an error in a change of 0.22 eV, against a bar of 0.40 and 0.17 for predicting no change", "a barrier's change between two nitrides or other such compounds on Si or Ge": "an error in a change of 0.36 eV, against a bar of 0.40 and 0.26 for predicting no change"}}, "notes": ["every interface is clean and at 0 K; the search lets the outer 3 to 4 Å of each crystal mix, which for a reactive metal can take up most or all of the contact, as that may be only 11 Å thick", "the search is short and can miss the lowest arrangement, and the barriers have no image lowering or band bending", "the k-mesh is shifted to leave out the zone's centre, so states at a band's very edge aren't sampled; a negative barrier means that the Fermi level lies in the band, and its size is rough", "VASP supplied the band edges' small steps from the k-mesh to the true extrema, and the spin–orbit shift"], "electron_barrier_eV": 0.92, "hole_barrier_eV": 0.65, "hse06_band_gap_eV": 1.57, "interface_energy_J_per_m2": 0.99, "interface_energy_with_no_reservoir_J_per_m2": 1.3, "values_are": "means over the cells", "cells_without_a_result": 0, "barrier_standard_error_eV": 0.1, "barrier_standard_error_is": "from the 0.14 eV by which such a contact's cells usually scatter", "chemical_potentials_against_the_elements_eV": {"Al": -0.27, "Sb": -0.27, "Ni": -0.4, "Si": -0.79}, "cells": [{"contact_face": "(001)", "contact_strains_percent": [5.8, -1.1], "area_angstrom2": 114.6, "formula": "Al56Ni103Sb49Si48", "electron_barrier_eV": 0.93, "hole_barrier_eV": 0.65, "interface_energy_J_per_m2": 1.0, "rough_electron_barriers_at_the_semiconductors_upper_and_lower_faces_from_the_field_in_its_middle_eV": [0.99, 0.86], "k_mesh": [4, 2, 1], "largest_force_eV_per_angstrom": 0.055, "relaxation_settled": true, "thickest_mixed_layer_angstrom": 0.2, "contact_atoms": 151, "contact_atoms_over_3.6_angstrom_from_the_semiconductors": 98, "structure_from_the_learned_potential": {"lattice_angstrom": [[4.37, 4.37, 0.0], [-13.11, 13.11, 0.0], [-3.428, 1.653, 40.436]], "species": ["Ni", "Ni", "Ni", "Ni", "Ni", "Ni", "Si", "Si", "Si", "Si", "Si", "Si", "Ni", "Ni", "Ni", "Ni", "Ni", "Ni", "Ni", "Ni", "Ni", "Ni", "Ni", "Ni", "Si", "Si", "Si", "Si", "Si", "Si", "Ni", "Ni", "Ni", "Ni", "Ni", "Ni", "Al", "Al", "Al", "Al", "Al", "Al", "Al", "Al", "Sb", "Sb", "Sb", "Sb", "Sb", "Sb", "Al", "Al", "Al", "Al", "Al", "Al", "Sb", "Sb", "Sb", "Sb", "Sb", "Sb", "Al", "Al", "Al", "Al", "Al", "Al", "Sb", "Sb", "Sb", "Sb", "Sb", "Sb", "Al", "Al", "Al", "Al", "Al", "Al", "Sb", "Sb", "Sb", "Sb", "Sb", "Sb", "Al", "Al", "Al", "Al", "Al", "Al", "Sb", "Sb", "Sb", "Sb", "Sb", "Sb", "Al", "Al", "Al", "Al", "Al", "Al", "Sb", "Sb", "Sb", "Sb", "Sb", "Sb", "Al", "Al", "Al", "Al", "Al", "Al", "Sb", "Sb", "Sb", "Sb", "Sb", "Sb", "Al", "Al", "Al", "Al", "Al", "Al", "Sb", "Sb", "Sb", "Sb", "Sb", "Sb", "Sb", "Ni", "Al", "Al", "Al", "Al", "Al", "Al", "Ni", "Ni", "Ni", "Ni", "Ni", "Ni", "Ni", "Ni", "Ni", "Ni", "Ni", "Ni", "Si", "Si", "Si", "Si", "Si", "Si", "Ni", "Ni", "Ni", "Ni", "Ni", "Ni", "Ni", "Ni", "Ni", "Ni", "Ni", "Ni", "Si", "Si", "Si", "Si", "Si", "Si", "Ni", "Ni", "Ni", "Ni", "Ni", "Ni", "Ni", "Ni", "Ni", "Ni", "Ni", "Ni", "Si", "Si", "Si", "Si", "Si", "Si", "Ni", "Ni", "Ni", "Ni", "Ni", "Ni", "Ni", "Ni", "Ni", "Ni", "Ni", "Ni", "Si", "Si", "Si", "Si", "Si", "Si", "Ni", "Ni", "Ni", "Ni", "Ni", "Ni", "Ni", "Ni", "Ni", "Ni", "Ni", "Ni", "Si", "Si", "Si", "Si", "Si", "Si", "Ni", "Ni", "Ni", "Ni", "Ni", "Ni", "Ni", "Ni", "Ni", "Ni", "Ni", "Ni", "Si", "Si", "Si", "Si", "Si", "Si", "Ni", "Ni", "Ni", "Ni", "Ni", "Ni"], "cartesian_positions_angstrom": [[-5.251, 12.26, -15.629], [-2.444, 6.353, -15.781], [-8.829, 12.791, -15.542], [-12.609, 13.456, -15.549], [1.364, 5.411, -15.657], [-5.725, 7.12, -15.567], [-3.785, 8.321, -15.046], [-0.295, 7.024, -15.125], [-1.041, 2.096, -14.97], [-7.462, 8.739, -14.865], [-10.501, 14.195, -14.787], [-6.806, 13.747, -14.783], [-0.861, 4.428, -14.881], [-3.565, 10.635, -14.74], [-4.318, 4.895, -14.781], [-7.168, 11.063, -14.508], [2.93, 3.341, -14.49], [-10.892, 11.646, -14.436], [-2.804, 3.038, -13.84], [-1.893, 7.941, -13.794], [-5.475, 9.287, -13.715], [0.844, 1.973, -13.557], [-9.152, 9.671, -13.537], [-8.549, 14.638, -13.467], [-1.579, 10.244, -13.663], [1.106, 4.294, -13.655], [-2.506, 5.399, -13.64], [-12.698, 12.682, -13.31], [-8.887, 12.077, -13.297], [-5.091, 11.586, -13.325], [-4.08, 7.022, -13.081], [-0.369, 5.933, -13.014], [-7.292, 7.708, -12.741], [2.961, 5.416, -12.894], [-6.85, 12.797, -12.602], [-10.643, 13.333, -12.57], [-3.506, 9.361, -12.394], [-0.896, 3.465, -12.44], [-7.147, 10.343, -12.162], [-10.426, 15.674, -12.071], [-6.582, 15.227, -11.997], [-2.104, 6.784, -11.513], [1.247, 6.624, -11.493], [-5.548, 6.631, -11.265], [-6.635, 13.102, -10.136], [-10.867, 13.002, -10.111], [2.306, 4.424, -10.155], [-6.704, 8.758, -10.071], [-2.184, 4.448, -10.003], [-2.146, 8.878, -9.853], [-8.749, 13.105, -8.531], [-13.045, 13.101, -8.567], [-4.502, 13.11, -8.533], [0.081, 4.292, -8.564], [-4.452, 8.826, -8.489], [-4.3, 4.345, -8.353], [-8.739, 10.922, -6.971], [-8.747, 15.298, -6.98], [-4.368, 6.612, -6.955], [-4.395, 10.972, -6.937], [0.022, 2.15, -6.973], [0.012, 6.468, -6.955], [-2.185, 10.925, -5.408], [-6.555, 10.925, -5.408], [2.185, 6.555, -5.408], [-2.185, 6.555, -5.408], [-6.555, 15.295, -5.408], [2.185, 2.185, -5.408], [-6.555, 8.74, -3.863], [-6.555, 13.11, -3.863], [-2.185, 4.37, -3.863], [-2.185, 8.74, -3.863], [-10.925, 13.11, -3.863], [2.185, 4.37, -3.863], [0.0, 8.74, -2.318], [-4.37, 8.74, -2.318], [-8.74, 17.48, -2.318], [0.0, 4.37, -2.318], [-4.37, 13.11, -2.318], [-8.74, 13.11, -2.318], [-4.37, 6.555, -0.772], [-4.37, 10.925, -0.772], [0.0, 2.185, -0.772], [0.0, 6.555, -0.772], [-8.74, 10.925, -0.772], [-8.74, 15.295, -0.772], [2.185, 6.555, 0.772], [-2.185, 6.555, 0.772], [-6.555, 15.295, 0.772], [2.185, 2.185, 0.772], [-2.185, 10.925, 0.772], [-6.555, 10.925, 0.772], [-2.185, 4.37, 2.318], [-2.185, 8.74, 2.318], [-10.925, 13.11, 2.318], [2.185, 4.37, 2.318], [-6.555, 8.74, 2.318], [-6.555, 13.11, 2.318], [-8.74, 17.48, 3.863], [0.0, 4.37, 3.863], [-4.37, 13.11, 3.863], [-8.74, 13.11, 3.863], [0.0, 8.74, 3.863], [-4.37, 8.74, 3.863], [0.0, 2.185, 5.408], [0.0, 6.555, 5.408], [-8.74, 10.925, 5.408], [-8.74, 15.295, 5.408], [-4.37, 6.555, 5.408], [-4.37, 10.925, 5.408], [-6.55, 15.28, 7.042], [2.179, 2.102, 6.979], [-2.18, 10.966, 6.873], [-6.566, 11.016, 6.977], [2.178, 6.52, 6.922], [-2.178, 6.559, 6.891], [-2.123, 8.78, 8.36], [-2.168, 4.373, 8.396], [-6.564, 8.752, 8.408], [2.129, 4.328, 8.466], [-10.889, 13.086, 8.68], [-6.582, 13.118, 8.703], [-4.317, 8.658, 9.8], [-4.339, 4.428, 9.905], [-0.103, 0.134, 10.048], [-0.058, 4.454, 10.024], [-4.246, 12.909, 10.109], [-8.758, 13.258, 10.441], [-4.051, 6.596, 11.434], [-0.073, 6.677, 11.475], [-0.629, 2.308, 11.543], [-3.952, 10.604, 11.552], [-9.603, 15.717, 11.885], [-10.62, 10.615, 12.11], [-7.566, 10.118, 12.114], [1.3, 2.942, 12.994], [-8.681, 12.682, 13.062], [-12.294, 13.333, 13.159], [-6.066, 6.854, 13.086], [1.61, 5.328, 13.143], [-5.336, 12.112, 13.191], [-2.12, 5.964, 13.208], [-10.22, 14.387, 14.024], [-3.798, 7.663, 13.936], [-0.087, 7.018, 13.984], [-0.766, 1.987, 14.067], [-6.753, 13.689, 14.176], [-7.49, 8.587, 14.08], [-10.614, 11.829, 14.456], [-3.546, 10.348, 14.318], [3.128, 3.831, 14.533], [-7.216, 11.138, 14.605], [-0.418, 4.512, 14.52], [-4.183, 5.251, 14.557], [-1.838, 8.635, 14.77], [-2.512, 3.653, 14.903], [-5.551, 9.472, 15.012], [-8.341, 15.391, 15.124], [-9.143, 10.054, 15.176], [1.13, 2.811, 15.233], [-8.704, 13.072, 15.531], [-12.261, 13.575, 15.517], [-5.808, 7.158, 15.402], [1.575, 5.773, 15.504], [-5.063, 12.122, 15.515], [-2.09, 6.396, 15.483], [-3.742, 8.613, 16.18], [-0.089, 7.758, 16.282], [-10.267, 15.02, 16.428], [-0.865, 2.802, 16.395], [-6.694, 14.524, 16.461], [-7.414, 9.129, 16.424], [3.274, 4.86, 16.69], [-3.32, 11.152, 16.563], [-10.576, 12.703, 16.737], [-0.37, 5.482, 16.655], [-4.038, 6.335, 16.603], [-6.968, 12.208, 16.705], [-8.307, 16.277, 17.44], [-8.93, 11.138, 17.339], [1.257, 3.854, 17.34], [-1.652, 9.626, 17.189], [-2.473, 4.603, 17.294], [-5.41, 10.4, 17.317], [-8.623, 13.714, 18.022], [-5.047, 13.011, 17.953], [0.854, 1.326, 17.957], [-2.077, 7.144, 17.911], [1.555, 6.399, 17.971], [-5.691, 7.846, 17.856], [-6.598, 14.687, 18.685], [-7.317, 9.51, 18.62], [-10.213, 15.358, 18.675], [-0.027, 8.082, 18.527], [-0.745, 2.899, 18.639], [-3.67, 8.84, 18.446], [-7.033, 11.816, 18.936], [-3.401, 11.129, 18.858], [-10.662, 12.603, 19.008], [-0.449, 5.189, 18.907], [3.184, 4.561, 18.97], [-4.121, 5.988, 18.828], [-8.294, 15.633, 19.902], [-9.018, 10.467, 19.825], [1.176, 3.167, 19.851], [-1.766, 9.034, 19.689], [-2.465, 3.85, 19.774], [-5.359, 9.713, 19.751], [-8.719, 12.756, 20.173], [-5.093, 12.03, 20.111], [-12.372, 13.569, 20.183], [-2.177, 6.141, 20.038], [1.462, 5.473, 20.164], [-5.829, 6.935, 20.018], [-6.697, 13.732, 20.83], [-7.39, 8.544, 20.767], [-10.307, 14.449, 20.879], [-0.16, 7.102, 20.695], [-0.883, 2.052, 20.858], [-3.753, 7.812, 20.633], [-6.98, 11.12, 21.322], [-3.473, 10.38, 21.394], [-10.733, 11.942, 21.489], [-0.508, 4.574, 21.397], [3.142, 3.896, 21.449], [-4.12, 5.21, 21.208], [-8.36, 15.335, 22.167], [-9.122, 10.383, 22.082], [1.08, 3.033, 22.14], [-1.826, 8.698, 21.923], [-2.542, 3.653, 22.057], [-5.453, 9.295, 21.98], [-8.644, 13.037, 22.403], [-5.005, 12.449, 22.342], [-12.336, 13.849, 22.444], [-2.082, 6.381, 22.306], [1.516, 5.719, 22.442], [-5.716, 7.004, 22.258], [-6.637, 14.341, 23.335], [-7.386, 9.477, 23.184], [-10.309, 15.273, 23.346], [-0.121, 7.768, 23.194], [-0.861, 2.735, 23.343], [-3.741, 8.285, 23.109], [-6.907, 11.992, 23.465], [-3.282, 11.521, 23.451], [-10.59, 12.978, 23.623], [-0.432, 5.435, 23.634], [3.219, 4.766, 23.68], [-4.031, 5.951, 23.361], [-8.2, 16.336, 24.332], [-9.034, 11.331, 24.25], [1.186, 3.846, 24.41], [-1.809, 9.619, 24.073], [-2.476, 4.514, 24.37], [-5.231, 10.414, 24.045]]}, "structure_relaxed_in_r2scan": {"lattice_angstrom": [[4.37, 4.37, 0.0], [-13.11, 13.11, 0.0], [-3.432, 1.663, 40.402]], "species": ["Ni", "Ni", "Ni", "Ni", "Ni", "Ni", "Si", "Si", "Si", "Si", "Si", "Si", "Ni", "Ni", "Ni", "Ni", "Ni", "Ni", "Ni", "Ni", "Ni", "Ni", "Ni", "Ni", "Si", "Si", "Si", "Si", "Si", "Si", "Ni", "Ni", "Ni", "Ni", "Ni", "Ni", "Al", "Al", "Al", "Al", "Al", "Al", "Al", "Al", "Sb", "Sb", "Sb", "Sb", "Sb", "Sb", "Al", "Al", "Al", "Al", "Al", "Al", "Sb", "Sb", "Sb", "Sb", "Sb", "Sb", "Al", "Al", "Al", "Al", "Al", "Al", "Sb", "Sb", "Sb", "Sb", "Sb", "Sb", "Al", "Al", "Al", "Al", "Al", "Al", "Sb", "Sb", "Sb", "Sb", "Sb", "Sb", "Al", "Al", "Al", "Al", "Al", "Al", "Sb", "Sb", "Sb", "Sb", "Sb", "Sb", "Al", "Al", "Al", "Al", "Al", "Al", "Sb", "Sb", "Sb", "Sb", "Sb", "Sb", "Al", "Al", "Al", "Al", "Al", "Al", "Sb", "Sb", "Sb", "Sb", "Sb", "Sb", "Al", "Al", "Al", "Al", "Al", "Al", "Sb", "Sb", "Sb", "Sb", "Sb", "Sb", "Sb", "Ni", "Al", "Al", "Al", "Al", "Al", "Al", "Ni", "Ni", "Ni", "Ni", "Ni", "Ni", "Ni", "Ni", "Ni", "Ni", "Ni", "Ni", "Si", "Si", "Si", "Si", "Si", "Si", "Ni", "Ni", "Ni", "Ni", "Ni", "Ni", "Ni", "Ni", "Ni", "Ni", "Ni", "Ni", "Si", "Si", "Si", "Si", "Si", "Si", "Ni", "Ni", "Ni", "Ni", "Ni", "Ni", "Ni", "Ni", "Ni", "Ni", "Ni", "Ni", "Si", "Si", "Si", "Si", "Si", "Si", "Ni", "Ni", "Ni", "Ni", "Ni", "Ni", "Ni", "Ni", "Ni", "Ni", "Ni", "Ni", "Si", "Si", "Si", "Si", "Si", "Si", "Ni", "Ni", "Ni", "Ni", "Ni", "Ni", "Ni", "Ni", "Ni", "Ni", "Ni", "Ni", "Si", "Si", "Si", "Si", "Si", "Si", "Ni", "Ni", "Ni", "Ni", "Ni", "Ni", "Ni", "Ni", "Ni", "Ni", "Ni", "Ni", "Si", "Si", "Si", "Si", "Si", "Si", "Ni", "Ni", "Ni", "Ni", "Ni", "Ni"], "cartesian_positions_angstrom": [[-5.263, 12.298, -15.585], [-2.442, 6.345, -15.74], [-8.809, 12.82, -15.483], [-12.609, 13.488, -15.52], [1.396, 5.421, -15.627], [-5.683, 7.118, -15.544], [-3.745, 8.336, -15.022], [-0.288, 7.012, -15.108], [-1.024, 2.146, -14.971], [-7.437, 8.753, -14.87], [-10.504, 14.237, -14.79], [-6.788, 13.815, -14.788], [-0.857, 4.473, -14.877], [-3.567, 10.678, -14.77], [-4.314, 4.891, -14.783], [-7.155, 11.061, -14.498], [2.925, 3.364, -14.475], [-10.897, 11.705, -14.437], [-2.809, 3.035, -13.824], [-1.875, 7.912, -13.756], [-5.457, 9.268, -13.716], [0.854, 1.98, -13.547], [-9.148, 9.646, -13.544], [-8.544, 14.644, -13.478], [-1.594, 10.221, -13.676], [1.101, 4.317, -13.622], [-2.518, 5.367, -13.608], [-12.7, 12.692, -13.301], [-8.887, 12.029, -13.281], [-5.093, 11.55, -13.303], [-4.076, 7.001, -13.087], [-0.389, 5.94, -12.975], [-7.299, 7.706, -12.763], [2.974, 5.436, -12.922], [-6.854, 12.78, -12.612], [-10.624, 13.316, -12.557], [-3.493, 9.336, -12.415], [-0.889, 3.472, -12.451], [-7.156, 10.305, -12.186], [-10.409, 15.667, -12.075], [-6.589, 15.213, -12.024], [-2.141, 6.758, -11.49], [1.263, 6.614, -11.487], [-5.57, 6.612, -11.292], [-6.636, 13.136, -10.142], [-10.876, 12.962, -10.106], [2.287, 4.417, -10.154], [-6.696, 8.746, -10.082], [-2.217, 4.429, -9.97], [-2.125, 8.863, -9.84], [-8.751, 13.107, -8.534], [-13.061, 13.107, -8.564], [-4.485, 13.107, -8.539], [0.07, 4.273, -8.561], [-4.449, 8.838, -8.506], [-4.304, 4.341, -8.309], [-8.74, 10.919, -6.972], [-8.747, 15.299, -6.978], [-4.373, 6.628, -6.951], [-4.4, 10.973, -6.936], [0.02, 2.143, -6.959], [0.01, 6.45, -6.943], [-2.185, 10.925, -5.408], [-6.555, 10.925, -5.408], [2.185, 6.555, -5.408], [-2.185, 6.555, -5.408], [-6.555, 15.295, -5.408], [2.185, 2.185, -5.408], [-6.555, 8.74, -3.863], [-6.555, 13.11, -3.863], [-2.185, 4.37, -3.863], [-2.185, 8.74, -3.863], [-10.925, 13.11, -3.863], [2.185, 4.37, -3.863], [0.0, 8.74, -2.318], [-4.37, 8.74, -2.318], [-8.74, 17.48, -2.318], [0.0, 4.37, -2.318], [-4.37, 13.11, -2.318], [-8.74, 13.11, -2.318], [-4.37, 6.555, -0.772], [-4.37, 10.925, -0.772], [0.0, 2.185, -0.772], [0.0, 6.555, -0.772], [-8.74, 10.925, -0.772], [-8.74, 15.295, -0.772], [2.185, 6.555, 0.772], [-2.185, 6.555, 0.772], [-6.555, 15.295, 0.772], [2.185, 2.185, 0.772], [-2.185, 10.925, 0.772], [-6.555, 10.925, 0.772], [-2.185, 4.37, 2.318], [-2.185, 8.74, 2.318], [-10.925, 13.11, 2.318], [2.185, 4.37, 2.318], [-6.555, 8.74, 2.318], [-6.555, 13.11, 2.318], [-8.74, 17.48, 3.863], [0.0, 4.37, 3.863], [-4.37, 13.11, 3.863], [-8.74, 13.11, 3.863], [0.0, 8.74, 3.863], [-4.37, 8.74, 3.863], [0.0, 2.185, 5.408], [0.0, 6.555, 5.408], [-8.74, 10.925, 5.408], [-8.74, 15.295, 5.408], [-4.37, 6.555, 5.408], [-4.37, 10.925, 5.408], [-6.551, 15.289, 7.049], [2.178, 2.111, 6.993], [-2.18, 10.969, 6.886], [-6.562, 11.006, 6.978], [2.176, 6.535, 6.928], [-2.178, 6.57, 6.899], [-2.12, 8.786, 8.37], [-2.179, 4.39, 8.399], [-6.574, 8.76, 8.419], [2.117, 4.347, 8.462], [-10.909, 13.09, 8.695], [-6.585, 13.114, 8.688], [-4.319, 8.672, 9.82], [-4.34, 4.429, 9.942], [-0.129, 0.161, 10.069], [-0.066, 4.45, 10.029], [-4.269, 12.96, 10.137], [-8.756, 13.295, 10.449], [-4.045, 6.617, 11.449], [-0.086, 6.659, 11.485], [-0.627, 2.338, 11.55], [-3.93, 10.636, 11.558], [-9.604, 15.694, 11.852], [-10.607, 10.62, 12.104], [-7.452, 10.075, 12.143], [1.329, 2.94, 12.99], [-8.658, 12.643, 13.034], [-12.304, 13.316, 13.174], [-6.067, 6.92, 13.079], [1.621, 5.313, 13.158], [-5.367, 12.133, 13.186], [-2.122, 5.923, 13.22], [-10.206, 14.38, 14.013], [-3.798, 7.671, 13.95], [-0.083, 7.039, 13.982], [-0.744, 1.986, 14.063], [-6.772, 13.717, 14.164], [-7.495, 8.583, 14.099], [-10.609, 11.837, 14.468], [-3.554, 10.345, 14.308], [3.134, 3.838, 14.616], [-7.205, 11.134, 14.65], [-0.428, 4.528, 14.547], [-4.169, 5.254, 14.576], [-1.829, 8.653, 14.788], [-2.519, 3.647, 14.921], [-5.539, 9.424, 15.006], [-8.339, 15.372, 15.133], [-9.137, 10.062, 15.181], [1.135, 2.812, 15.219], [-8.709, 13.054, 15.528], [-12.245, 13.595, 15.534], [-5.806, 7.12, 15.412], [1.572, 5.767, 15.512], [-5.056, 12.151, 15.51], [-2.079, 6.418, 15.494], [-3.741, 8.596, 16.196], [-0.082, 7.75, 16.298], [-10.259, 15.015, 16.427], [-0.852, 2.788, 16.383], [-6.688, 14.501, 16.459], [-7.413, 9.093, 16.433], [3.28, 4.882, 16.726], [-3.326, 11.148, 16.558], [-10.566, 12.727, 16.76], [-0.364, 5.488, 16.672], [-4.025, 6.316, 16.609], [-6.964, 12.222, 16.712], [-8.294, 16.265, 17.42], [-8.932, 11.131, 17.316], [1.271, 3.839, 17.33], [-1.654, 9.607, 17.18], [-2.456, 4.583, 17.28], [-5.421, 10.392, 17.272], [-8.612, 13.707, 18.054], [-5.038, 12.996, 17.979], [0.852, 1.313, 18.005], [-2.073, 7.126, 17.942], [1.566, 6.384, 18.005], [-5.672, 7.835, 17.877], [-6.588, 14.698, 18.668], [-7.315, 9.521, 18.607], [-10.208, 15.372, 18.661], [-0.021, 8.091, 18.519], [-0.741, 2.931, 18.613], [-3.665, 8.85, 18.44], [-7.03, 11.808, 18.927], [-3.399, 11.126, 18.84], [-10.662, 12.59, 19.022], [-0.445, 5.184, 18.912], [3.188, 4.545, 18.984], [-4.122, 5.971, 18.83], [-8.297, 15.609, 19.91], [-9.024, 10.457, 19.823], [1.169, 3.154, 19.844], [-1.776, 9.019, 19.688], [-2.467, 3.845, 19.773], [-5.36, 9.705, 19.736], [-8.728, 12.727, 20.174], [-5.09, 12.002, 20.11], [-12.378, 13.528, 20.199], [-2.187, 6.112, 20.045], [1.453, 5.439, 20.172], [-5.844, 6.903, 20.014], [-6.704, 13.714, 20.79], [-7.394, 8.546, 20.735], [-10.313, 14.435, 20.864], [-0.166, 7.085, 20.664], [-0.892, 2.045, 20.817], [-3.77, 7.808, 20.6], [-6.974, 11.1, 21.313], [-3.482, 10.38, 21.39], [-10.745, 11.923, 21.535], [-0.518, 4.568, 21.431], [3.143, 3.888, 21.465], [-4.127, 5.201, 21.226], [-8.369, 15.288, 22.173], [-9.122, 10.354, 22.074], [1.067, 3.005, 22.113], [-1.84, 8.684, 21.91], [-2.549, 3.608, 22.036], [-5.457, 9.281, 21.964], [-8.639, 13.007, 22.386], [-5.006, 12.445, 22.328], [-12.338, 13.849, 22.438], [-2.086, 6.379, 22.301], [1.512, 5.697, 22.438], [-5.716, 7.0, 22.246], [-6.626, 14.293, 23.328], [-7.373, 9.488, 23.176], [-10.325, 15.311, 23.332], [-0.122, 7.805, 23.168], [-0.86, 2.729, 23.319], [-3.74, 8.292, 23.096], [-6.904, 11.976, 23.434], [-3.274, 11.537, 23.429], [-10.569, 13.041, 23.62], [-0.429, 5.501, 23.637], [3.231, 4.786, 23.67], [-4.027, 5.99, 23.352], [-8.169, 16.361, 24.27], [-9.035, 11.344, 24.224], [1.169, 3.89, 24.364], [-1.811, 9.633, 24.05], [-2.463, 4.533, 24.306], [-5.222, 10.424, 24.005]]}}, {"contact_face": "(100)", "contact_strains_percent": [-1.4, -6.6], "area_angstrom2": 95.5, "formula": "Al41Ni101Sb35Si48", "electron_barrier_eV": 0.92, "hole_barrier_eV": 0.65, "interface_energy_J_per_m2": 0.98, "depth_of_the_deepest_atom_whose_bonding_differs_from_the_bulks_angstrom": 4.6, "k_mesh": [4, 4, 1], "largest_force_eV_per_angstrom": 0.067, "relaxation_settled": true, "thickest_mixed_layer_angstrom": 1.0, "contact_atoms": 149, "contact_atoms_over_3.6_angstrom_from_the_semiconductors": 105, "structure_from_the_learned_potential": {"lattice_angstrom": [[4.37, 8.74, 0.0], [-8.74, 4.37, 0.0], [1.573, -1.301, 39.538]], "species": ["Ni", "Ni", "Ni", "Ni", "Ni", "Ni", "Ni", "Ni", "Ni", "Ni", "Ni", "Ni", "Ni", "Ni", "Ni", "Ni", "Si", "Si", "Si", "Si", "Si", "Si", "Si", "Si", "Ni", "Ni", "Ni", "Ni", "Ni", "Ni", "Ni", "Ni", "Al", "Al", "Al", "Al", "Al", "Ni", "Sb", "Sb", "Sb", "Sb", "Sb", "Al", "Al", "Al", "Al", "Al", "Sb", "Sb", "Sb", "Sb", "Sb", "Al", "Al", "Al", "Al", "Al", "Sb", "Sb", "Sb", "Sb", "Sb", "Al", "Al", "Al", "Al", "Al", "Sb", "Sb", "Sb", "Sb", "Sb", "Al", "Al", "Al", "Al", "Al", "Sb", "Sb", "Sb", "Sb", "Sb", "Al", "Al", "Al", "Al", "Al", "Sb", "Sb", "Sb", "Sb", "Sb", "Al", "Al", "Al", "Al", "Al", "Sb", "Sb", "Sb", "Sb", "Sb", "Ni", "Al", "Al", "Al", "Al", "Al", "Al", "Ni", "Ni", "Ni", "Ni", "Ni", "Ni", "Ni", "Ni", "Ni", "Ni", "Si", "Si", "Ni", "Si", "Si", "Si", "Si", "Si", "Si", "Ni", "Ni", "Ni", "Ni", "Ni", "Ni", "Ni", "Ni", "Ni", "Ni", "Ni", "Ni", "Ni", "Ni", "Ni", "Ni", "Si", "Si", "Si", "Si", "Si", "Si", "Si", "Si", "Ni", "Ni", "Ni", "Ni", "Ni", "Ni", "Ni", "Ni", "Ni", "Ni", "Ni", "Ni", "Ni", "Ni", "Ni", "Ni", "Si", "Si", "Si", "Si", "Si", "Si", "Si", "Si", "Ni", "Ni", "Ni", "Ni", "Ni", "Ni", "Ni", "Ni", "Ni", "Ni", "Ni", "Ni", "Ni", "Ni", "Ni", "Ni", "Si", "Si", "Si", "Si", "Si", "Si", "Si", "Si", "Ni", "Ni", "Ni", "Ni", "Ni", "Ni", "Ni", "Ni", "Ni", "Ni", "Ni", "Ni", "Ni", "Ni", "Ni", "Ni", "Si", "Si", "Si", "Si", "Si", "Si", "Si", "Si"], "cartesian_positions_angstrom": [[-3.069, 7.934, -15.836], [-6.343, 6.888, -15.809], [0.247, 9.108, -15.728], [-0.856, 1.461, -15.686], [-3.873, 10.358, -15.376], [-4.884, 2.86, -15.204], [1.544, 4.963, -15.188], [-1.762, 3.992, -15.017], [-7.435, 4.711, -14.746], [2.463, 8.074, -14.721], [-0.949, 6.75, -14.717], [-4.149, 5.603, -14.615], [-4.963, 8.248, -14.294], [-1.704, 9.179, -14.19], [0.566, 2.797, -14.115], [-2.743, 1.772, -14.049], [-2.43, 11.329, -13.892], [-5.569, 10.382, -13.803], [-6.09, 6.494, -13.531], [-0.151, 4.86, -13.448], [-3.052, 7.457, -13.527], [0.418, 8.734, -13.465], [-0.702, 1.006, -13.383], [-3.643, 3.748, -13.32], [1.076, 6.653, -13.199], [-4.324, 12.052, -12.923], [-2.272, 5.456, -12.817], [-5.837, 4.373, -12.84], [-0.516, 10.715, -12.724], [-3.659, 9.648, -12.724], [2.012, 4.304, -12.636], [-1.274, 3.096, -12.523], [-0.982, 7.227, -11.978], [0.852, 2.462, -11.607], [-2.931, 1.854, -11.394], [2.68, 6.662, -11.422], [-2.42, 11.23, -11.323], [-4.365, 3.804, -10.999], [-1.974, 4.494, -10.464], [-6.703, 4.837, -10.137], [-2.156, 8.844, -10.09], [-6.51, 8.758, -10.046], [2.155, 8.673, -9.771], [-4.35, 4.351, -8.675], [0.02, 4.439, -8.556], [-4.321, 8.603, -8.525], [-8.731, 4.398, -8.37], [-0.075, 8.765, -8.374], [-4.373, 2.259, -6.959], [-4.339, 6.458, -6.984], [-4.348, 10.849, -6.984], [-0.003, 2.268, -6.951], [-0.038, 6.546, -6.93], [2.185, 6.555, -5.408], [-2.185, 2.185, -5.408], [-2.185, 6.555, -5.408], [-2.185, 10.925, -5.408], [-6.555, 6.555, -5.408], [2.185, 8.74, -3.863], [-2.185, 4.37, -3.863], [-2.185, 8.74, -3.863], [-6.555, 4.37, -3.863], [2.185, 4.37, -3.863], [-4.37, 8.74, -2.318], [0.0, 0.0, -2.318], [0.0, 4.37, -2.318], [0.0, 8.74, -2.318], [-4.37, 4.37, -2.318], [-4.37, 10.925, -0.772], [0.0, 2.185, -0.772], [0.0, 6.555, -0.772], [-4.37, 2.185, -0.772], [-4.37, 6.555, -0.772], [-2.185, 6.555, 0.772], [-2.185, 10.925, 0.772], [-6.555, 6.555, 0.772], [2.185, 6.555, 0.772], [-2.185, 2.185, 0.772], [-2.185, 8.74, 2.318], [-6.555, 4.37, 2.318], [2.185, 4.37, 2.318], [2.185, 8.74, 2.318], [-2.185, 4.37, 2.318], [0.0, 4.37, 3.863], [0.0, 8.74, 3.863], [-4.37, 4.37, 3.863], [-4.37, 8.74, 3.863], [-4.37, 13.11, 3.863], [0.0, 6.555, 5.408], [-4.37, 2.185, 5.408], [-4.37, 6.555, 5.408], [-4.37, 10.925, 5.408], [0.0, 2.185, 5.408], [-6.528, 6.443, 6.991], [2.166, 6.713, 6.956], [-2.182, 2.236, 6.989], [-2.233, 6.492, 6.909], [-2.175, 10.864, 6.909], [-6.212, 8.782, 8.322], [-2.169, 8.674, 8.417], [-6.092, 4.158, 8.587], [2.382, 8.841, 8.632], [-2.107, 4.453, 8.621], [-6.868, 6.437, 9.475], [0.011, 7.705, 9.754], [0.284, 4.551, 9.819], [-4.251, 9.718, 9.958], [-8.318, 4.594, 10.138], [-3.86, 3.057, 10.221], [-4.72, 6.32, 10.361], [1.258, 9.476, 10.888], [-2.148, 8.579, 10.965], [-6.258, 8.346, 10.956], [0.097, 2.483, 11.143], [-5.86, 4.229, 11.24], [-2.917, 5.163, 11.333], [-5.066, 11.653, 11.371], [0.556, 6.215, 11.507], [-0.797, 10.565, 11.82], [-2.151, 2.842, 12.026], [-2.916, 11.2, 11.99], [-6.74, 6.378, 12.104], [-4.234, 9.402, 12.212], [-1.274, 0.809, 12.187], [-0.236, 8.404, 12.246], [-0.681, 4.495, 12.253], [-3.445, 7.332, 12.309], [2.424, 5.618, 12.592], [-4.088, 3.532, 12.753], [-7.965, 4.546, 12.734], [-1.437, 6.602, 12.897], [1.827, 7.788, 12.905], [-4.766, 5.634, 12.932], [-2.177, 9.168, 13.488], [-5.657, 7.939, 13.529], [0.969, 10.101, 13.584], [-0.108, 2.628, 13.603], [-6.015, 3.295, 13.888], [-2.458, 4.536, 13.99], [-4.674, 11.145, 13.963], [0.625, 5.496, 14.014], [3.201, 9.143, 14.478], [-0.109, 8.004, 14.542], [-6.685, 5.846, 14.464], [-3.369, 6.939, 14.553], [-1.898, 2.45, 14.994], [-0.81, 10.074, 15.045], [1.378, 3.516, 15.065], [-4.053, 9.043, 14.864], [-7.886, 4.099, 15.092], [1.959, 7.364, 15.111], [-4.645, 5.182, 15.141], [-1.338, 6.271, 15.193], [-2.853, 10.768, 15.645], [2.641, 5.295, 15.56], [-3.959, 3.124, 15.561], [-0.664, 4.197, 15.693], [0.167, 1.714, 16.195], [1.275, 9.384, 16.186], [-5.291, 7.209, 16.184], [-2.037, 8.298, 16.208], [-5.036, 11.903, 16.635], [0.46, 6.418, 16.66], [-6.137, 4.233, 16.652], [-2.876, 5.323, 16.671], [-2.045, 2.854, 17.251], [-0.943, 10.504, 17.26], [1.262, 3.96, 17.276], [-4.211, 9.392, 17.189], [-1.347, 0.805, 17.721], [-0.241, 8.447, 17.712], [-6.804, 6.267, 17.71], [-3.537, 7.356, 17.737], [-3.001, 11.164, 17.862], [2.509, 5.732, 17.814], [-4.086, 3.537, 17.834], [-0.798, 4.621, 17.896], [-8.039, 4.49, 18.316], [1.807, 7.773, 18.325], [-4.772, 5.592, 18.331], [-1.481, 6.686, 18.328], [-0.116, 2.583, 18.912], [0.963, 10.247, 18.913], [-5.575, 8.091, 18.923], [-2.328, 9.15, 18.929], [-4.759, 10.998, 19.381], [0.742, 5.574, 19.369], [-5.849, 3.369, 19.362], [-2.589, 4.482, 19.371], [3.166, 9.128, 19.951], [-0.095, 8.04, 19.956], [-6.683, 5.852, 19.944], [-3.401, 6.944, 19.985], [-1.892, 2.447, 20.415], [-0.794, 10.091, 20.436], [1.388, 3.549, 20.434], [-4.092, 8.995, 20.476], [-7.903, 4.073, 20.552], [1.949, 7.365, 20.573], [-4.65, 5.171, 20.571], [-1.331, 6.28, 20.574], [-2.848, 10.77, 21.054], [2.606, 5.323, 21.1], [-3.944, 3.116, 21.033], [-0.658, 4.215, 21.023], [0.172, 1.72, 21.62], [1.292, 9.378, 21.648], [-5.361, 7.197, 21.624], [-1.994, 8.324, 21.606], [-5.037, 11.93, 22.128], [0.45, 6.424, 22.102], [-6.164, 4.254, 22.102], [-2.851, 5.28, 22.04], [-2.016, 2.845, 22.639], [-0.912, 10.514, 22.685], [1.221, 3.951, 22.68], [-4.252, 9.438, 22.703], [-1.301, 0.838, 23.223], [-0.225, 8.439, 23.148], [-6.846, 6.288, 23.198], [-3.541, 7.329, 23.014], [-2.974, 11.204, 23.28], [2.454, 5.717, 23.392], [-4.06, 3.543, 23.274], [-0.833, 4.59, 23.282]]}, "structure_relaxed_in_r2scan": {"lattice_angstrom": [[4.37, 8.74, 0.0], [-8.74, 4.37, 0.0], [1.582, -1.291, 39.575]], "species": ["Ni", "Ni", "Ni", "Ni", "Ni", "Ni", "Ni", "Ni", "Ni", "Ni", "Ni", "Ni", "Ni", "Ni", "Ni", "Ni", "Si", "Si", "Si", "Si", "Si", "Si", "Si", "Si", "Ni", "Ni", "Ni", "Ni", "Ni", "Ni", "Ni", "Ni", "Al", "Al", "Al", "Al", "Al", "Ni", "Sb", "Sb", "Sb", "Sb", "Sb", "Al", "Al", "Al", "Al", "Al", "Sb", "Sb", "Sb", "Sb", "Sb", "Al", "Al", "Al", "Al", "Al", "Sb", "Sb", "Sb", "Sb", "Sb", "Al", "Al", "Al", "Al", "Al", "Sb", "Sb", "Sb", "Sb", "Sb", "Al", "Al", "Al", "Al", "Al", "Sb", "Sb", "Sb", "Sb", "Sb", "Al", "Al", "Al", "Al", "Al", "Sb", "Sb", "Sb", "Sb", "Sb", "Al", "Al", "Al", "Al", "Al", "Sb", "Sb", "Sb", "Sb", "Sb", "Ni", "Al", "Al", "Al", "Al", "Al", "Al", "Ni", "Ni", "Ni", "Ni", "Ni", "Ni", "Ni", "Ni", "Ni", "Ni", "Si", "Si", "Ni", "Si", "Si", "Si", "Si", "Si", "Si", "Ni", "Ni", "Ni", "Ni", "Ni", "Ni", "Ni", "Ni", "Ni", "Ni", "Ni", "Ni", "Ni", "Ni", "Ni", "Ni", "Si", "Si", "Si", "Si", "Si", "Si", "Si", "Si", "Ni", "Ni", "Ni", "Ni", "Ni", "Ni", "Ni", "Ni", "Ni", "Ni", "Ni", "Ni", "Ni", "Ni", "Ni", "Ni", "Si", "Si", "Si", "Si", "Si", "Si", "Si", "Si", "Ni", "Ni", "Ni", "Ni", "Ni", "Ni", "Ni", "Ni", "Ni", "Ni", "Ni", "Ni", "Ni", "Ni", "Ni", "Ni", "Si", "Si", "Si", "Si", "Si", "Si", "Si", "Si", "Ni", "Ni", "Ni", "Ni", "Ni", "Ni", "Ni", "Ni", "Ni", "Ni", "Ni", "Ni", "Ni", "Ni", "Ni", "Ni", "Si", "Si", "Si", "Si", "Si", "Si", "Si", "Si"], "cartesian_positions_angstrom": [[-3.078, 7.952, -15.835], [-6.347, 6.886, -15.823], [0.247, 9.084, -15.704], [-0.853, 1.448, -15.689], [-3.904, 10.421, -15.386], [-4.889, 2.848, -15.235], [1.543, 4.99, -15.211], [-1.775, 3.986, -15.049], [-7.42, 4.679, -14.76], [2.466, 8.034, -14.726], [-0.966, 6.746, -14.745], [-4.149, 5.627, -14.642], [-4.974, 8.245, -14.286], [-1.689, 9.166, -14.168], [0.568, 2.783, -14.131], [-2.734, 1.759, -14.054], [-2.422, 11.323, -13.867], [-5.577, 10.372, -13.756], [-6.096, 6.484, -13.537], [-0.163, 4.85, -13.484], [-3.06, 7.468, -13.526], [0.429, 8.732, -13.446], [-0.693, 0.999, -13.388], [-3.617, 3.758, -13.356], [1.059, 6.646, -13.198], [-4.324, 12.058, -12.901], [-2.268, 5.474, -12.822], [-5.801, 4.378, -12.858], [-0.496, 10.722, -12.756], [-3.645, 9.657, -12.764], [1.984, 4.286, -12.661], [-1.25, 3.089, -12.526], [-1.004, 7.272, -11.966], [0.85, 2.471, -11.588], [-2.93, 1.87, -11.406], [2.651, 6.671, -11.404], [-2.385, 11.193, -11.312], [-4.349, 3.819, -10.998], [-1.972, 4.498, -10.487], [-6.699, 4.829, -10.156], [-2.134, 8.839, -10.021], [-6.514, 8.773, -10.047], [2.161, 8.695, -9.772], [-4.368, 4.342, -8.679], [0.007, 4.437, -8.564], [-4.32, 8.588, -8.522], [-8.712, 4.388, -8.384], [-0.058, 8.768, -8.34], [-4.37, 2.267, -6.94], [-4.348, 6.444, -6.975], [-4.353, 10.845, -6.982], [-0.003, 2.258, -6.951], [-0.03, 6.535, -6.913], [2.185, 6.555, -5.408], [-2.185, 2.185, -5.408], [-2.185, 6.555, -5.408], [-2.185, 10.925, -5.408], [-6.555, 6.555, -5.408], [2.185, 8.74, -3.863], [-2.185, 4.37, -3.863], [-2.185, 8.74, -3.863], [-6.555, 4.37, -3.863], [2.185, 4.37, -3.863], [-4.37, 8.74, -2.318], [0.0, 0.0, -2.318], [0.0, 4.37, -2.318], [0.0, 8.74, -2.318], [-4.37, 4.37, -2.318], [-4.37, 10.925, -0.772], [0.0, 2.185, -0.772], [0.0, 6.555, -0.772], [-4.37, 2.185, -0.772], [-4.37, 6.555, -0.772], [-2.185, 6.555, 0.772], [-2.185, 10.925, 0.772], [-6.555, 6.555, 0.772], [2.185, 6.555, 0.772], [-2.185, 2.185, 0.772], [-2.185, 8.74, 2.318], [-6.555, 4.37, 2.318], [2.185, 4.37, 2.318], [2.185, 8.74, 2.318], [-2.185, 4.37, 2.318], [0.0, 4.37, 3.863], [0.0, 8.74, 3.863], [-4.37, 4.37, 3.863], [-4.37, 8.74, 3.863], [-4.37, 13.11, 3.863], [0.0, 6.555, 5.408], [-4.37, 2.185, 5.408], [-4.37, 6.555, 5.408], [-4.37, 10.925, 5.408], [0.0, 2.185, 5.408], [-6.532, 6.446, 6.983], [2.158, 6.72, 6.976], [-2.182, 2.24, 6.982], [-2.233, 6.483, 6.917], [-2.174, 10.861, 6.924], [-6.185, 8.78, 8.292], [-2.178, 8.659, 8.42], [-6.04, 4.162, 8.577], [2.363, 8.861, 8.625], [-2.086, 4.438, 8.626], [-6.875, 6.405, 9.445], [-0.007, 7.728, 9.736], [0.31, 4.521, 9.805], [-4.257, 9.738, 9.967], [-8.33, 4.579, 10.087], [-3.856, 3.019, 10.229], [-4.74, 6.299, 10.352], [1.253, 9.483, 10.874], [-2.118, 8.653, 10.973], [-6.241, 8.319, 10.906], [0.092, 2.465, 11.124], [-5.857, 4.21, 11.23], [-2.924, 5.144, 11.346], [-4.987, 11.652, 11.427], [0.529, 6.203, 11.472], [-0.776, 10.568, 11.885], [-2.145, 2.827, 12.037], [-2.888, 11.165, 12.051], [-6.75, 6.388, 12.101], [-4.226, 9.374, 12.213], [-1.269, 0.787, 12.16], [-0.222, 8.395, 12.244], [-0.689, 4.491, 12.248], [-3.415, 7.324, 12.258], [2.424, 5.625, 12.488], [-4.078, 3.562, 12.734], [-7.95, 4.549, 12.723], [-1.432, 6.604, 12.886], [1.828, 7.778, 12.881], [-4.772, 5.664, 12.905], [-2.192, 9.128, 13.508], [-5.687, 7.985, 13.523], [0.998, 10.104, 13.597], [-0.09, 2.643, 13.595], [-5.972, 3.314, 13.917], [-2.459, 4.519, 14.001], [-4.69, 11.116, 13.977], [0.667, 5.501, 14.004], [3.214, 9.142, 14.452], [-0.094, 8.002, 14.534], [-6.678, 5.855, 14.442], [-3.382, 6.938, 14.522], [-1.873, 2.443, 14.98], [-0.802, 10.066, 15.009], [1.388, 3.511, 15.067], [-4.067, 9.028, 14.872], [-7.875, 4.085, 15.053], [1.972, 7.352, 15.081], [-4.643, 5.166, 15.107], [-1.334, 6.263, 15.149], [-2.842, 10.749, 15.622], [2.644, 5.287, 15.581], [-3.944, 3.112, 15.547], [-0.648, 4.195, 15.675], [0.184, 1.695, 16.211], [1.294, 9.359, 16.186], [-5.287, 7.168, 16.21], [-2.018, 8.27, 16.201], [-5.036, 11.927, 16.629], [0.45, 6.449, 16.658], [-6.15, 4.28, 16.645], [-2.881, 5.351, 16.664], [-2.048, 2.864, 17.23], [-0.936, 10.516, 17.228], [1.266, 3.969, 17.278], [-4.207, 9.399, 17.185], [-1.343, 0.821, 17.726], [-0.246, 8.466, 17.711], [-6.81, 6.276, 17.734], [-3.532, 7.372, 17.739], [-2.995, 11.184, 17.827], [2.508, 5.746, 17.807], [-4.094, 3.558, 17.804], [-0.804, 4.639, 17.865], [-8.04, 4.494, 18.335], [1.807, 7.788, 18.323], [-4.766, 5.601, 18.344], [-1.48, 6.698, 18.326], [-0.13, 2.622, 18.91], [0.952, 10.284, 18.913], [-5.571, 8.104, 18.936], [-2.332, 9.193, 18.939], [-4.734, 10.962, 19.384], [0.747, 5.543, 19.368], [-5.832, 3.331, 19.379], [-2.569, 4.44, 19.371], [3.171, 9.116, 19.953], [-0.088, 8.035, 19.946], [-6.677, 5.834, 19.953], [-3.385, 6.935, 19.979], [-1.879, 2.423, 20.456], [-0.774, 10.071, 20.479], [1.393, 3.525, 20.463], [-4.085, 8.973, 20.508], [-7.9, 4.048, 20.564], [1.958, 7.344, 20.561], [-4.634, 5.151, 20.564], [-1.318, 6.265, 20.559], [-2.834, 10.747, 21.076], [2.605, 5.308, 21.119], [-3.928, 3.108, 21.062], [-0.653, 4.21, 21.046], [0.185, 1.683, 21.647], [1.306, 9.341, 21.672], [-5.335, 7.157, 21.632], [-1.968, 8.28, 21.637], [-5.052, 11.952, 22.134], [0.436, 6.472, 22.104], [-6.162, 4.274, 22.112], [-2.858, 5.337, 22.047], [-2.009, 2.858, 22.67], [-0.906, 10.528, 22.708], [1.214, 3.956, 22.701], [-4.264, 9.46, 22.718], [-1.302, 0.84, 23.268], [-0.219, 8.461, 23.219], [-6.846, 6.301, 23.237], [-3.548, 7.367, 23.082], [-2.979, 11.227, 23.282], [2.44, 5.723, 23.405], [-4.05, 3.554, 23.298], [-0.838, 4.614, 23.297]]}}], "notes_on_the_results": {"notes": ["the search could add or remove atoms at the chemical potentials given, as if from a reservoir, and the interface energy includes what that gained; had the two crystals been their only source, with pure elements left over, the same cells would give 1.30 J/m², or less if those elements reacted in turn"]}, "run_times": ["structure search with the learned potential PET-MAD, 2 runs (225 to 256 atoms): 1,509 to 2,122 s each on 16 vCPUs (AMD EPYC).", "r²SCAN relaxation in our DFT code (256 atoms): 229 s on 60 vCPUs (AMD EPYC).", "r²SCAN single point in our DFT code (256 atoms): 1,033 s on 60 vCPUs (AMD EPYC).", "r²SCAN relaxation in our DFT code (225 atoms): 626 s on 16 vCPUs (Intel Xeon).", "r²SCAN single point in our DFT code (225 atoms): 391 s on 60 vCPUs (AMD EPYC)."]}